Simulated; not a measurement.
{"formula": "Sc2CoSn2", "space_group": "C2/m", "property": "altermagnetism and spin splitting", "method": {"name": "r²SCAN", "program": "dft", "known_error": "Its classing of a given order agreed with a second analysis for all 137 antiferromagnets in our tests, so it is as sure as the calculated order and structure."}, "notes": ["In the calculated order, spins are opposed in all of the Co–Co pairs at 4.04 Å and in none at 4.24 Å. The real crystal's pattern can be another.", "The values leave out spin–orbit coupling.", "The remaining notes are on the crystal's structure and ground state.", "r²SCAN puts the magnetic metals Cr, Fe and Co too low in energy beside many of their compounds, so one that has been made can seem unstable, most of all where that element is among its competing phases."], "caution": "The crystal's structure or ground state is in some doubt; see the notes after the results.", "structure": {"cell": {"a": 10.314, "b": 4.241, "c": 10.383, "beta": 115.86}, "sites": [["Sc", "4i", 0.008, 0, 0.1715], ["Sc", "4i", 0.1821, 0, 0.6302], ["Co", "4i", 0.2792, 0, 0.1762], ["Sn", "4i", 0.34, 0, 0.9474], ["Sn", "4i", 0.465, 0, 0.6188]], "relaxed_in": "r²SCAN", "starting_structure": "a calculated one from the Alexandria database"}, "values": {"is_altermagnet": false, "largest_spin_moment_within_a_sphere_μB": 0.94}, "ground_state": {"method": "r²SCAN", "program": "dft", "energy_above_hull_meV_per_atom": 59, "magnetic_order": "antiferromagnetic"}, "notes_on_the_results": {"notes": ["It isn't an altermagnet, since a translation takes one spin's atoms to the other's, which makes the two spins' bands the same at every k-point. None of the orders that were searched is one.", "The remaining notes are on the crystal's structure and ground state.", "Only some starts reach its moments, and DFT often gives such a metal moments that the real one lacks, so this one's may not be real."]}}